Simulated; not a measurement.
{"title": "Selective deposition: the packing of a layer of pyrrole on bare Mo(110)", "series": [{"series": "Selective deposition: a layer of pyrrole on each surface", "what_changes": "the surface"}, {"series": "Selective deposition: a layer of each inhibitor on bare Mo(110)", "what_changes": "the inhibitor"}], "layer": "a layer of C₄H₄N from pyrrole, held by N–Mo and C–Mo bonds", "equation": "pyrrole → C₄H₄N* + ½ H₂", "notation": "A star marks what is bound to the surface.", "method": {"slab": "The slab was cut from the bulk crystal, with 4 atomic layers. The lowest 2 are held at the bulk's places. Its pattern was then repeated in a wider cell. For this record DFT relaxed all but the 44 held atoms of the slab's 88 (Mo₈₈), in a periodic cell of 12.96 by 13.34 Å at 117° (1.54 nm²) that is 25 Å high.", "dft": "Plane-wave PAW DFT, with a cutoff of 510 eV (around which the plane waves fade out), a 2×2 mesh of k-points shifted from Γ by 0.5 and 0.5 of a step, Gaussian smearing of 0.2 eV and a dipole correction. Each gas is one molecule in a box, at the same cutoff. Structures were converged on r²SCAN+rVV10's own forces, nearly always to 0.04 eV/Å, and to 0.1 unless a doubt says otherwise, by our optimiser, in which a learned potential only chooses the next point. Each energy is then a single point with a search for lower electronic states, magnetic ones included. The values in optB88-vdW, rev-vdW-DF2 and RPBE are such single points on r²SCAN+rVV10's structures, and not those methods' own minima or saddles. RPBE has no dispersion term, so can put a state that dispersion binds, as it does a large adsorbed molecule, far too high.", "form": "Its form is the product of a first reaction on the clean face: scission of its N–H bond. Our rule on r²SCAN+rVV10's rates picked it as the likeliest to last, of the forms that were calculated. The hydrogen that it leaves on the face is taken to go as H₂, with no barrier calculated. The fragment may well go on to lose more, which this layer leaves out.", "search": "Molecules were added one at a time, from 789 starts in all, which the potential PET-MAD (PET-MAD-S 1.6, learned from r²SCAN without spin), with D3(BJ) added, relaxed and ranked. The molecules could change their sites, and evenly spaced starts were tried too. The best were also annealed from 450 K with a second learned potential. At each listed coverage DFT took a few steps from the best few of each search, and relaxed the lowest. A lower packing may exist."}, "known_errors": ["This method's transition states missed our check against measurements: r²SCAN+rVV10 put 18 of 19, mostly of small molecules on silicon and metals, lower against the gas than experiments do, and was off by 0.38 eV on average (76% of their mean size, or 3.7 decades in a rate at 250 °C), and rev-vdW-DF2 by 0.30 eV (59%). A second check judged r²SCAN+rVV10's mean errors by pass marks that we fixed beforehand. Its measurements are mostly of small molecules, and its desorptions mostly of weakly bound ones, near 200 K. The 55 free-energy barriers to desorption from metals were 22% off, mostly too high, which passes, but is no better than guessing one value for all (rev-vdW-DF2 was 30% off, mostly too low, and misses). Without Au and Ag r²SCAN+rVV10's error is 32%, which would miss. The 31 on bare oxides and graphite were 18% off, which passes (rev-vdW-DF2 was 29% off, and misses). The 20 prefactors of desorption were 1.5 decades off, mostly too high, which only just passes, but is no better than guessing one value for all. The 16 free-energy barriers to a first reaction on metals were 26% off, mostly too low, which misses (rev-vdW-DF2 was 26% off, mostly too low, and misses). The 14 free-energy barriers to a layer's decomposition on metals were 51% off, mostly too high, which misses, and is no better than guessing one value for all (rev-vdW-DF2 was 50% off, and misses). The worst was four times too high, in a perfect layer that left its fragments no free site, and 3 more layers gave no value. The 10 chances that a precursor reacts at a collision were 4.2 decades off, too high in 8, which misses, and is no better than guessing one value for all (rev-vdW-DF2 was 4.0 decades off, too high in 8, and misses). About half of those references are our estimates from the dose that saturates a face, whereas the calculation is for its best site. The 12 chances that H₂ or CH₄ reacts at a collision with a metal were 1.6 decades off, too high in 12, which passes (rev-vdW-DF2 was 1.0 decades off, too high in 10, and passes). The 43 full layers' densities were 27% off, which misses. On metals the outcome was right for 42 of 43 molecules that react on heating, and 18 of 27 that leave whole, which misses. Another 5 of its slowest cases hadn't ended. No rate was checked for a precursor of Mo, Ru or Hf, on a native oxide, or for any precursor on a layer.", "Of 30 random early layers that were searched again, twice as hard and from another seed, 28 (nine on conductors) were compared in r²SCAN+rVV10, as the other two had since been given another form. The full layer's count changed in 10 (36%), by one molecule in seven and by two in three, so its density is rough. At the same coverage the mean energy of adding moved by 0.05 eV on average (4% of its mean size), either way. The first molecule's moved by over 0.1 eV in five, and by 0.69 eV (32%) at most.", "Every molecule takes one form, that of the first on the clean face, and counts only if it lies about as close to the face as that. Later reactions, such as further bonds to the face or cross-links, are left out, as are the barriers to adding each molecule. The cell holds a whole number of molecules, so the density comes in steps of 0.65 per nm². A real layer has disorder and gaps that so small a cell can't show.", "Energies are electronic ones, extrapolated to no smearing, with no zero-point, thermal or entropy terms and no spin–orbit coupling. They hold for this slab and coverage, and the slab's size wasn't varied for this case.", "These are calculated steps on ideal slabs, and no forecast of whether or where a film grows, even where the methods agree. A rule that we built on such steps called 22 of 50 published cases of selective deposition rightly (44%), where always saying “no selectivity” gets 25."], "coverages": {"about": "An energy of adding is the equation's, for each molecule that was added since the row before, and is negative where that is favourable. Heights are those of each molecule's top atom above the clean face's four highest heavy atoms. The hidden share and the widest opening (a circle's diameter) are of the molecules' van der Waals spheres, seen from straight above. The spacing is the mean distance to the nearest molecule's foot. Charges are Bader's, for each molecule's largest fragment. All but the energies are r²SCAN+rVV10's.", "in_order": [{"molecules": 0, "per_nm2": 0.0, "dipole_e_Å": 0.1, "work_function_eV": 4.76}, {"molecules": 1, "per_nm2": 0.7, "energy_of_adding_eV": {"r²SCAN+rVV10": -2.15, "rev-vdW-DF2": -1.95, "optB88-vdW": -1.84, "RPBE": -0.65}, "bonds_to_the_face": {"C–Mo": {"for_each_molecule": 5.0, "mean_Å": 2.36}, "N–Mo": {"for_each_molecule": 2.0, "mean_Å": 2.2}}, "heights_Å": [3.0], "spacing_Å": 13.0, "hidden_share": 0.18, "widest_opening_Å": 9.2, "charge_e": -0.8, "dipole_e_Å": 0.61, "work_function_eV": 4.16}, {"molecules": 2, "per_nm2": 1.3, "bonds_to_the_face": {"C–Mo": {"for_each_molecule": 6.5, "mean_Å": 2.43}, "N–Mo": {"for_each_molecule": 1.5, "mean_Å": 2.16}}, "heights_Å": [2.9, 3.0], "spacing_Å": 6.4, "hidden_share": 0.37, "widest_opening_Å": 7.0, "charge_e": -0.98, "dipole_e_Å": 0.84, "work_function_eV": 3.88}, {"molecules": 3, "per_nm2": 2.0, "bonds_to_the_face": {"C–Mo": {"for_each_molecule": 6.7, "mean_Å": 2.43}, "N–Mo": {"for_each_molecule": 1.7, "mean_Å": 2.31}}, "heights_Å": [2.8, 2.8, 2.9], "spacing_Å": 5.4, "hidden_share": 0.53, "widest_opening_Å": 6.6, "charge_e": -1.14, "dipole_e_Å": 0.97, "work_function_eV": 3.71}, {"molecules": 4, "per_nm2": 2.6, "bonds_to_the_face": {"C–Mo": {"for_each_molecule": 6.2, "mean_Å": 2.41}, "N–Mo": {"for_each_molecule": 1.8, "mean_Å": 2.31}}, "heights_Å": [2.8, 2.8, 2.9, 2.9], "spacing_Å": 5.4, "hidden_share": 0.71, "widest_opening_Å": 3.0, "charge_e": -1.18, "dipole_e_Å": 1.12, "work_function_eV": 3.52}, {"molecules": 5, "per_nm2": 3.3, "bonds_to_the_face": {"C–Mo": {"for_each_molecule": 6.4, "mean_Å": 2.47}, "N–Mo": {"for_each_molecule": 1.4, "mean_Å": 2.23}}, "heights_Å": [2.7, 2.8, 2.8, 2.8, 4.4], "spacing_Å": 4.8, "hidden_share": 0.83, "widest_opening_Å": 2.5, "charge_e": -1.06, "dipole_e_Å": 1.07, "work_function_eV": 3.58}, {"molecules": 6, "per_nm2": 3.9, "bonds_to_the_face": {"C–Mo": {"for_each_molecule": 4.7, "mean_Å": 2.41}, "N–Mo": {"for_each_molecule": 1.8, "mean_Å": 2.33}}, "heights_Å": [2.7, 2.8, 2.8, 2.8, 4.3, 5.4], "spacing_Å": 4.4, "hidden_share": 0.92, "widest_opening_Å": 2.0, "charge_e": -1.04, "dipole_e_Å": 0.99, "work_function_eV": 3.68}, {"molecules": 7, "per_nm2": 4.6, "is": "the full layer", "bonds_to_the_face": {"C–Mo": {"for_each_molecule": 3.6, "mean_Å": 2.42}, "N–Mo": {"for_each_molecule": 1.9, "mean_Å": 2.28}}, "heights_Å": [2.8, 2.8, 2.9, 4.2, 4.6, 4.9, 5.4], "spacing_Å": 4.0, "hidden_share": 0.98, "widest_opening_Å": 0.7, "charge_e": -0.93, "dipole_e_Å": 1.13, "work_function_eV": 3.5}, {"molecules": 8, "per_nm2": 5.2, "is": "one more than the full layer", "bonds_to_the_face": {"N–Mo": {"for_each_molecule": 1.9, "mean_Å": 2.27}, "C–Mo": {"for_each_molecule": 0.8, "mean_Å": 2.44}}, "heights_Å": [4.4, 4.7, 4.9, 5.0, 5.0, 5.0, 5.0, 5.1], "spacing_Å": 3.7, "hidden_share": 0.98, "widest_opening_Å": 0.5, "charge_e": -0.66, "dipole_e_Å": 1.27, "work_function_eV": 3.35}]}, "full_layer": {"criterion": "By our own criterion the layer is full once further molecules would each gain over 2.0 eV less than the first, on average. That is, roughly and within bounds of our own, how much more weakly a molecule could bind and still be taken up and stay at 200 °C.", "molecules": 7, "per_nm2": 4.6, "count_by_each_method_among_the_listed_coverages": {"r²SCAN+rVV10": 7, "rev-vdW-DF2": 7, "optB88-vdW": 8, "RPBE": 6}}, "values": [{"quantity": "the energy of adding the first molecule", "eV": {"r²SCAN+rVV10": -2.15, "rev-vdW-DF2": -1.95, "optB88-vdW": -1.84, "RPBE": -0.65}, "agreement": "The slab's 3 methods with dispersion agree on the sign, and span 0.31 eV, or 14% of r²SCAN+rVV10's value. RPBE, without dispersion, has the same sign as r²SCAN+rVV10."}, {"quantity": "the mean energy of adding a molecule, up to the full layer", "eV": {"r²SCAN+rVV10": -1.54, "rev-vdW-DF2": -1.37, "optB88-vdW": -1.36, "RPBE": 0.03}, "agreement": "The slab's 3 methods with dispersion agree on the sign, and span 0.18 eV, or 12% of r²SCAN+rVV10's value."}], "notes": ["On a 3×3 mesh of k-points, r²SCAN+rVV10 moves the first molecule's energy by +0.01 eV (1%).", "On a 3×3 mesh of k-points, r²SCAN+rVV10 moves the full layer's mean energy by +0.00 eV (0%)."], "structure": {"about": "The full layer as r²SCAN+rVV10 relaxed it, in Å, without the hydrogens on carbon. The vacuum lies along +z.", "cell_in_the_plane": [[12.96, 0.0], [-6.1, 11.86]], "molecules": ["C 4.97 16.54 15.62; C 4.43 15.33 15.99; C 5.01 14.32 15.20; N 5.90 14.88 14.33; C 5.91 16.29 14.55", "C 8.52 7.81 14.67; C 7.50 8.89 14.69; C 6.21 8.20 14.68; N 6.38 6.80 14.77; C 7.76 6.55 14.62", "C 5.56 2.39 14.73; C 6.57 1.34 14.78; C 7.87 1.98 14.77; N 7.65 3.33 14.41; C 6.26 3.66 14.65", "C 1.07 6.82 14.79; C 2.07 5.76 14.90; C 3.38 6.37 14.79; N 3.17 7.71 14.40; C 1.80 8.08 14.65", "C -0.87 9.02 16.18; C -1.09 10.40 16.38; C -1.90 10.83 15.35; N -2.24 9.78 14.52; C -1.55 8.67 15.03", "C 4.39 10.90 17.04; C 2.98 10.92 16.88; C 2.75 10.99 15.52; N 3.93 11.00 14.82; C 4.93 10.94 15.77", "C 1.41 0.51 15.89; C 2.11 1.53 16.50; C 2.38 2.49 15.54; N 1.89 2.12 14.31; C 1.26 0.81 14.50"], "atoms_of_the_face_that_they_are_bonded_to": "Mo 6.11 6.45 12.75; Mo 4.20 11.32 12.72; Mo 3.88 8.68 12.63; Mo 3.38 5.93 12.67; Mo 7.97 1.64 12.66; Mo 1.13 8.10 12.61; Mo 0.73 5.45 12.82; Mo 5.64 3.75 12.60; Mo 5.34 1.06 12.69; Mo -1.16 10.29 12.63; Mo -1.94 4.89 12.57; Mo 3.01 3.21 12.62; Mo 2.61 0.53 12.57; Mo -3.78 9.56 12.86; Mo 8.78 6.98 12.54; Mo 8.47 4.31 12.66; Mo 0.35 2.72 12.61; Mo 0.00 -0.08 12.62; Mo 6.52 9.18 12.57; Mo 10.67 2.11 12.62"}, "notes_on_the_results": {"doubts": ["At 200 °C, with the inhibitor at 100 Pa and what it gives off at 0.1 Pa, this layer's free energy is about 0.4 eV a cell above that of a layer of 6 molecules, by r²SCAN+rVV10 and a lone molecule's thermal terms. So it would fill only with more of the inhibitor, or less of that gas."]}, "run_times": ["search for a layer's packing with the learned potential PET-MAD and D3(BJ), 10 runs (97 to 178 atoms): 280 to 720 s each on 32 vCPUs (AMD EPYC, Intel Xeon).", "r²SCAN+rVV10 relaxation, with the learned potential PET-MAD choosing the steps, 3 runs (88 to 142 atoms): 90 to 1,638 s each on 16 vCPUs (AMD EPYC).", "r²SCAN+rVV10 single point, with a search for lower electronic states, 13 runs (88 to 169 atoms): 691 to 1,710 s each on 16 vCPUs (AMD EPYC).", "anneals by molecular dynamics, and relaxations with a learned potential, and not DFT, 9 runs (97 to 169 atoms): 44 to 153 s each on one shared H100.", "r²SCAN+rVV10 start of a relaxation, with the learned potential PET-MAD choosing the steps, 45 runs (97 to 169 atoms): 185 to 909 s each on 16 vCPUs (AMD EPYC, Intel Xeon).", "r²SCAN+rVV10 relaxation of a molecule in the DFT code, with the learned potential PET-MAD choosing the steps, 2 runs (2 to 10 atoms): 13 to 48 s each on 8 vCPUs (AMD EPYC).", "r²SCAN+rVV10 single point of a molecule in the DFT code, with a search for lower electronic states, 2 runs (2 to 10 atoms): 14 to 37 s each on 8 vCPUs (AMD EPYC).", "search for a layer's weakest molecule with the learned potential PET-MAD and D3(BJ) (151 atoms): 71 s on 16 vCPUs (AMD EPYC).", "rev-vdW-DF2 single point, with a search for lower electronic states, 10 runs (88 to 160 atoms): 484 to 892 s each on 16 vCPUs (AMD EPYC, Intel Xeon).", "optB88-vdW single point, with a search for lower electronic states, 10 runs (88 to 160 atoms): 452 to 835 s each on 16 vCPUs (AMD EPYC).", "RPBE single point, with a search for lower electronic states, 10 runs (88 to 160 atoms): 559 to 667 s each on 16 vCPUs (AMD EPYC, Intel Xeon).", "rev-vdW-DF2 single point of a molecule in the DFT code, with a search for lower electronic states, 2 runs (2 to 10 atoms): 14 to 27 s each on 8 vCPUs (AMD EPYC, Intel Xeon).", "optB88-vdW single point of a molecule in the DFT code, with a search for lower electronic states, 2 runs (2 to 10 atoms): 14 to 22 s each on 8 vCPUs (AMD EPYC).", "RPBE single point of a molecule in the DFT code, with a search for lower electronic states, 2 runs (2 to 10 atoms): 7 to 12 s each on 8 vCPUs (AMD EPYC).", "r²SCAN+rVV10 single point, with a search for lower electronic states, 2 runs (97 to 151 atoms): 822 to 969 s each on 32 vCPUs (AMD EPYC, Intel Xeon)."]}